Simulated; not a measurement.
{"formula": "YScTa2Ge2", "space_group": "P4mm", "property": "electric field gradients and quadrupole couplings", "method": {"name": "r²SCAN", "program": "dft", "known_error": "In our tests on 74 crystals, none a known magnet or with a U, 83 quadrupole couplings lay typically 10% from the measured ones, but small ones can be far off, and in four salts with nearly degenerate d orbitals Fe's Mössbauer splittings were mostly 1.6 to 3 times too large."}, "notes": ["The gradients are for atoms at rest. Vzz is the tensor's principal value of largest size. A coupling is the size of eQVzz/h, for the isotope's tabulated quadrupole moment Q (Stone, IAEA, INDC(NDS)-0833, 2021). A site's number counts its element's sites in the structure's order.", "Spin–orbit coupling is left out, which can move the gradients at and beside Ta. In our tests it moved some heavy elements' by next to nothing, and Bi's in Bi₂Se₃ by over half.", "The gradients are those of the magnetic state, whose order, uneven filling of the orbitals or slight distortion can give a site a gradient or an asymmetry that the structure's symmetry forbids. Where it makes a site's atoms differ, the largest is given. An NQR line leaves out the hyperfine field of that order, which would split it.", "The remaining notes are on the crystal's structure and ground state.", "r²SCAN can give a metal moments that are too large, or that the real one lacks, and can choose the wrong order."], "caution": "Some of these results are doubtful; see the notes after them.", "values": {"sites": {"Y": {"Vzz_1e21_V_per_m2": -5.47, "asymmetry": 0.0}, "Sc": {"Vzz_1e21_V_per_m2": -1.95, "asymmetry": 0.0, "Vzz_axis": "along c (towards a neighbouring Ge)", "isotope": "45Sc", "quadrupole_coupling_size_MHz": 10.4, "highest_NQR_line_MHz": 2.22}, "Ta": {"Vzz_1e21_V_per_m2": 8.17, "asymmetry": 0.13, "isotope": "181Ta", "quadrupole_coupling_size_MHz": 626, "highest_NQR_line_MHz": 134}, "Ge1": {"Vzz_1e21_V_per_m2": -2.94, "asymmetry": 0.0, "isotope": "73Ge", "quadrupole_coupling_size_MHz": 13.9, "highest_NQR_line_MHz": 2.32}, "Ge2": {"Vzz_1e21_V_per_m2": 1.16, "asymmetry": 0.0, "isotope": "73Ge", "quadrupole_coupling_size_MHz": 5.48, "highest_NQR_line_MHz": 0.913}}}, "structure": {"cell": {"a": 3.959, "c": 7.686}, "sites": [["Y", "1a", 0, 0, 0], ["Sc", "1b", 0.5, 0.5, 0.2971], ["Ta", "2c", 0.5, 0, 0.6381], ["Ge", "1a", 0, 0, 0.3877], ["Ge", "1b", 0.5, 0.5, 0.8889]], "relaxed_in": "r²SCAN", "starting_structure": "a calculated one from the Open Quantum Materials Database"}, "ground_state": {"method": "r²SCAN", "program": "dft", "energy_above_hull_meV_per_atom": 27, "magnetic_order": "ferromagnetic"}, "notes_on_the_results": {"notes": ["At Y, Ta, Ge1 and Ge2, a coarser mesh of k-points may change the gradient by up to a quarter, or by 0.04 × 10²¹ V/m² where it is small."]}, "run_times": {"this_property": ["r²SCAN single point with electric field gradients, 2 runs (6 atoms, spin-polarised): 36 s (1,536 k-points) and 64 s (3,150 k-points) on 16 vCPUs (AMD EPYC)."]}}